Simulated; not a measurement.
{"formula": "CrSiF6·4H2O", "space_group": "P2_1/c", "property": "magnetic ordering temperature, exchange couplings and magnons", "method": {"name": "r²SCAN+U+rVV10 (U = 1 eV on Cr) fit to collinear orders' energies, with a classical Monte Carlo", "program": "The DFT code and UppASD 6.0.2", "known_error": "On oxides and fluorides with a U it was mostly too low, and came within a quarter of the measured ordering temperature for 7 of 9 in our first test but only 1 of 11 in a second, where it gave 0.1 to 2 times the measured one, and it was far too high for a ferromagnetic iodide."}, "notes": ["These values belong to the calculated collinear order, which may well not be the real one, and another order would have others.", "The couplings are from the energies of collinear orders, with the relaxed crystal held. 13 runs were made, in cells of up to 80 atoms. The k-meshes have 12 to 24 points.", "The model leaves out anisotropy, which can hold a collinear order against a small gain.", "The Curie–Weiss temperature is much rougher than an ordering temperature, and can have the wrong sign where couplings compete.", "A coupling's neighbours are the number of such pairs that an atom of its first site has, on average.", "With the same couplings, quantum spins S would have mean-field and Curie–Weiss temperatures (S + 1)/S times as large as these classical ones.", "With a U the couplings and magnons may still be too strong. Classical spins order too low, which can hide that in the temperature.", "The remaining notes are on the crystal's structure and ground state.", "In our tests on five chlorides and bromides, the gap in r²SCAN with a U was up to 1.5 eV too narrow. We have tested no fluoride, whose gap may be several eV too narrow.", "r²SCAN+U+rVV10 can choose the wrong magnetic order, or give one to a crystal that really has none."], "caution": "The crystal's structure or ground state is in some doubt; see the notes after the results.", "values": {"curie_temperature_K": null, "mean_field_temperature_K": null, "curie_weiss_temperature_K": 0.35, "model_keeps_the_order": false, "magnon_bandwidth_meV": null, "mean_spins_with_what_they_induce_μB": {"Cr": 4.0}, "chief_couplings": [{"pair": "Cr–Cr", "distance_Å": 5.18, "neighbours": 2, "J_meV": 0.0}, {"pair": "Cr–Cr", "distance_Å": 6.05, "neighbours": 4, "J_meV": 0.03}, {"pair": "Cr–Cr", "distance_Å": 7.32, "neighbours": 4, "J_meV": 0.0}, {"pair": "Cr–Cr", "distance_Å": 7.35, "neighbours": 2, "J_meV": -0.01}, {"pair": "Cr–Cr", "distance_Å": 7.81, "neighbours": 2, "J_meV": -0.01}]}, "structure": {"cell": {"a": 5.179, "b": 9.613, "c": 7.346, "beta": 105.05}, "sites": [["Cr", "2a", 0, 0, 0], ["H", "4e", 0.2173, 0.15, 0.778], ["H", "4e", 0.2132, 0.241, 0.9524], ["H", "4e", 0.25, 0.7275, 0.4436], ["H", "4e", 0.2542, 0.6273, 0.2773], ["Si", "2d", 0.5, 0, 0.5], ["O", "4e", 0.1156, 0.168, 0.8706], ["O", "4e", 0.2561, 0.6295, 0.4105], ["F", "4e", 0.2509, 0.6038, 0.0361], ["F", "4e", 0.301, 0.056, 0.2958], ["F", "4e", 0.3916, 0.1343, 0.6138]], "relaxed_in": "r²SCAN+U+rVV10 (U = 1 eV on Cr)", "starting_structure": "a calculated one from the Materials Project"}, "ground_state": {"method": "r²SCAN+U+rVV10", "program": "dft", "energy_above_hull_meV_per_atom": 9, "magnetic_order": "ferromagnetic", "kind_of_order_is_decided_in_this_method": false}, "notes_on_the_results": {"notes": ["They are fitted to E = −Σ J e·e over pairs of unit vectors, so a positive J favours parallel spins. There are 5 couplings, out to 7.8 Å, which take in those of longer bonds. The fit misses the energies by 0.00 meV per spin, where those energies span 0.12 meV per spin.", "All of one atom's couplings add up to: Cr +0.09 meV.", "Cooled in UppASD, the model ends in a spiral with a period of about 18 Å, 0.01 meV per spin below this order. That gain is 13.3% of the cooled state's energy. In that state the Cr–Cr pairs at 6.05 Å that are parallel in this order have a mean cosine of +0.90, and the Cr–Cr pairs at 7.81 Å that are parallel in this order have a mean cosine of −0.70.", "In a classical Monte Carlo (UppASD) the cooled state orders at 0.21 K, against 0.40 K in mean field. Since that state isn't the collinear order that was calculated, neither of its temperatures is given as a value.", "The remaining notes are on the crystal's structure and ground state.", "The magnetic order is undecided, since the lowest states are too close to rank with confidence."]}, "run_times": {"this_property": ["r²SCAN+U+rVV10 single point, 13 runs (spin-polarised): from 12 s (40 atoms, 24 k-points) to 33 s (80 atoms, 16 k-points) on 16 vCPUs (AMD EPYC), summing to 4.7 min.", "UppASD, classical Heisenberg Monte Carlo temperature scan with the model's ground state (2 spins and 14 couplings per cell, supercells of some thousands of spins): 23 s on 16 vCPUs (AMD EPYC).", "Together these used 81 vCPU-minutes."]}}